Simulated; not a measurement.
{"formula": "CoZn3", "space_group": "I4/mmm", "property": "Bader charges", "method": {"name": "r²SCAN, with Bader's analysis of the density", "program": "our DFT code", "known_error": "In our tests on over 100 crystals, our DFT code's and VASP's mean charges of an element differed by 0.01 e in the median, and by about 0.3 e at most, in perchlorates, where our DFT code's match a calculation with all the electrons."}, "notes": ["A Bader charge is not an oxidation state: in a salt it's usually smaller, and in an alloy it also counts how the atoms share the space.", "Our own script averages the atoms' charges, and gives any maximum of the density on a bond between two like atoms of a non-metal or metalloid to those atoms.", "Electrons between the atoms, as in an electride, count as an atom's unless the density has a maximum there.", "The remaining notes are on the crystal's structure and ground state.", "r²SCAN puts the magnetic metals Cr, Fe and Co too low in energy beside many of their compounds, so one that has been made can seem unstable, most of all where that element is among its competing phases.", "r²SCAN can give a metal moments that are too large, or that the real one lacks, and can choose the wrong order."], "caution": "The crystal's structure or ground state is in some doubt; see the notes after the results.", "structure": {"cell": {"a": 3.742, "c": 14.452}, "sites": [["Co", "4e", 0, 0, 0.1188], ["Zn", "4c", 0, 0.5, 0], ["Zn", "4d", 0, 0.5, 0.25], ["Zn", "4e", 0, 0, 0.3721]], "relaxed_in": "r²SCAN", "starting_structure": "a calculated one from the Alexandria database"}, "values": {"mean_charges_e": {"Co": -0.15, "Zn": 0.05}, "mean_basin_volumes_Å3": {"Co": 12.9, "Zn": 12.6}}, "ground_state": {"method": "r²SCAN", "program": "our DFT code", "energy_above_hull_meV_per_atom": 39, "magnetic_order": "antiferromagnetic", "kind_of_order_is_decided_in_this_method": false}, "notes_on_the_results": {"notes": ["The remaining notes are on the crystal's structure and ground state.", "Another structure of this formula, one from the Materials Project in space group I4/mmm too but with its atoms arranged differently, lies 5 meV per atom below the crystal.", "The magnetic order is undecided, since the lowest states are too close to rank with confidence."]}, "run_times": {"this_property": ["Our DFT code, r²SCAN single point with Bader charges (16 atoms, 512 k-points, spin-polarised): 91 s on 16 vCPUs (AMD EPYC)."]}}